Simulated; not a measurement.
{"material": "amorphous La₇₇Lu₂₃ oxide", "nominal_atomic_percent": {"La": 30.8, "Lu": 9.2, "O": 60.0}, "how_its_cells_were_made": "The learned potential PET-MAD-S 1.6 cooled 6 melts of about 100 atoms (starting temperature 4100 to 4500 K) at 89 to 98 K/ps, with its pressure corrected to DFT's, to 45% of their starting temperature, and then to 300 K in a few ps. VASP, in r²SCAN+rVV10 without spin, then relaxed each glass's atoms and volume at 0 K. Springs kept the hot anions from pairing. So fast a quench leaves more disorder than a real glass has, and the composition may really crystallise or unmix.", "cell": "Number 1 of 5. One cell's values scatter about the glass's.", "atoms_in_the_cell": {"La": 31, "Lu": 9, "O": 60}, "structure": {"method": "A learned potential's quench, last relaxed in r²SCAN+rVV10 by our DFT code.", "cubic_cell_side_angstrom": 12.01, "positions_angstrom": {"La": [[8.01, 1.16, 6.44], [1.13, 6.33, 9.19], [3.48, 9.16, 3.02], [0.28, 9.08, 5.15], [6.88, 4.95, 10.95], [0.84, 6.76, 2.26], [11.15, 10.0, 8.59], [4.55, 11.12, 11.12], [10.66, 5.88, 5.55], [6.07, 4.54, 7.08], [5.4, 2.19, 0.83], [11.9, 2.7, 3.29], [10.39, 9.82, 2.31], [5.15, 7.73, 9.4], [10.18, 7.62, 11.27], [7.91, 1.82, 10.01], [1.93, 3.73, 6.48], [7.06, 7.94, 1.19], [8.41, 1.7, 2.62], [5.03, 1.19, 4.34], [1.19, 3.72, 0.15], [1.3, 1.19, 9.45], [5.12, 10.08, 6.68], [9.9, 4.23, 0.36], [3.86, 4.68, 3.43], [1.18, 9.64, 11.91], [6.54, 6.92, 4.38], [10.87, 3.64, 8.92], [8.72, 7.11, 7.95], [11.11, 0.64, 6.07], [8.55, 9.75, 5.43]], "Lu": [[4.94, 1.56, 8.09], [1.65, 11.95, 2.33], [7.57, 11.21, 0.52], [2.26, 11.61, 5.59], [3.93, 6.31, 0.4], [7.79, 10.52, 8.94], [10.71, 0.47, 11.94], [3.76, 3.87, 9.82], [3.26, 7.29, 5.9]], "O": [[10.77, 5.72, 7.92], [5.49, 3.06, 2.99], [3.33, 6.09, 10.18], [9.29, 11.18, 7.4], [6.07, 2.34, 6.28], [8.06, 8.44, 3.47], [11.58, 8.28, 0.89], [5.64, 10.03, 9.34], [11.32, 7.37, 3.94], [8.55, 6.2, 0.26], [3.89, 0.25, 6.74], [6.24, 0.52, 11.36], [0.56, 10.99, 6.92], [1.62, 3.76, 9.62], [8.84, 9.26, 0.55], [9.26, 11.8, 1.65], [1.51, 2.0, 1.66], [3.93, 8.26, 7.66], [0.21, 8.35, 9.94], [6.78, 0.44, 8.38], [1.69, 6.15, 6.89], [8.97, 4.02, 10.19], [0.5, 2.03, 7.48], [0.76, 0.65, 4.37], [2.51, 7.07, 3.88], [9.18, 8.88, 9.48], [0.1, 11.38, 10.31], [6.76, 11.48, 5.36], [11.58, 5.41, 10.99], [11.94, 11.27, 1.13], [8.88, 11.77, 10.74], [3.95, 3.58, 7.72], [5.09, 8.55, 4.87], [5.78, 6.96, 11.51], [11.55, 2.19, 10.86], [6.52, 0.52, 2.15], [9.36, 2.14, 8.02], [5.89, 9.87, 0.53], [7.26, 8.98, 7.32], [2.67, 8.0, 0.86], [10.35, 8.33, 6.61], [11.75, 4.62, 1.85], [0.01, 4.14, 5.09], [1.19, 9.72, 2.99], [8.06, 5.87, 5.97], [4.64, 4.18, 11.8], [9.67, 1.85, 4.59], [2.65, 9.52, 5.5], [7.56, 2.99, 0.46], [2.86, 11.12, 0.71], [5.24, 6.56, 2.34], [3.39, 11.64, 3.71], [10.36, 2.2, 1.44], [3.09, 2.89, 4.7], [4.72, 5.69, 5.52], [10.52, 10.59, 4.61], [2.52, 5.11, 1.5], [6.02, 3.22, 9.33], [3.61, 1.48, 9.9], [6.69, 6.09, 8.79]]}}, "density": {"method": "The volume that VASP's r²SCAN+rVV10 gave after the learned potential's quench.", "known_error": "It was 4% from the measured density (root mean square) in 45 oxide glasses and dense films.", "g_per_cm3": 6.56}, "thermal_conductivity": {"method": "Calculated by the harmonic theory of Allen and Feldman, in r²SCAN+rVV10 without spin, by our plane-wave PAW DFT code. That relaxed the cell's atoms again at its volume, to 0.003 eV/Å, and found its force constants by perturbation theory, at 500 eV and Γ. They were interpolated to 4×4×4 wavevectors, with the long-ranged forces of the Born charges. A mode's diffusivity sums its couplings to the others by the heat flux, and we gave that sum's delta function a Gaussian's standard deviation of 0.8 meV, which is four spacings of the lower half of the modes. The modes have Bose–Einstein statistics, and the structure is frozen at every temperature. Anharmonicity, the long free paths of sound waves, any electrons' heat and a film's interfaces are left out.", "known_error": "It usually reads low, and it failed its check on films. For about 55 bulk oxide glasses at room temperature, it gave a median 0.8 of the measured value, and 0.65 to 1.1 for eight in ten. About a quarter of those were measured as diffusivities, which we multiplied by our own heat capacities. For 19 oxide and nitride films the median was 0.8 too, but that range was 0.5 to 1.6, and it predicted the changes between one laboratory's films no better than assuming none. In–Zn and In–Ga–Zn oxides read 0.45 to 0.75, and no oxide of Hf or Zr could be checked. Other temperatures are nearly unchecked, and the cold values can be much lower still, as Si₃N₄'s was at 100 K.", "at_300_k_w_per_m_k": 0.666, "along_x_y_and_z_at_300_k_w_per_m_k": [0.669, 0.657, 0.671], "by_temperature_w_per_m_k": {"100 K": 0.413, "150 K": 0.526, "200 K": 0.595, "250 K": 0.638, "300 K": 0.666, "400 K": 0.697, "500 K": 0.713, "600 K": 0.723}}, "dielectric_response": {"method": "Perturbation theory in r²SCAN+rVV10 by our DFT code, on a shifted 2×2×2 mesh, with the ions' part from the harmonic modes at Γ. One soft mode can dominate that part in a cell.", "known_error": "These weren't themselves checked against measurements. In 356 oxide cells both constants were a median 2% above those of a method in VASP, whose static constant erred by about 25% against measured oxides. That one was 1.6 to 1.8 times too high for five of nine films with much La or Zr, and only 0.4 to 0.6 of the four highest measured constants, those of Nb₂O₅, SrTa₂O₆, LaLuO₃ and a bismuth borate.", "electronic_dielectric_constant": 4.12, "static_dielectric_constant": 23.0, "mean_born_charges_e": {"La": 4.01, "Lu": 3.51, "O": -2.6}}, "notes_on_the_results": {"remarks": ["One melt gave no relaxation. The relaxation stalled."]}, "run_times": ["r²SCAN+rVV10 relaxation, perturbation theory with a field and Allen–Feldman sums in our DFT code (100 atoms): 804 s on 16 vCPUs (AMD EPYC)."]}